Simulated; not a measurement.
{"formula": "Mn3Ge", "space_group": "Pm-3m", "property": "dilute substitutional solute", "of": {"solute": "Mo"}, "method": {"name": "r²SCAN supercell, relaxed in a fixed cell and corrected for its strain", "program": "dft", "known_error": "In pure non-magnetic metals, plain r²SCAN missed 22 measured heats of solution by 0.13 eV on average and up to 0.5, 32 changes of volume by 0.6 Å³ and up to 3.8, with transition metals' the worst, and 18 bindings with a vacancy by 0.07 eV and up to 0.2, and all three heats at saturation were 0.3 to 0.7 eV too high; no compound was checked; no magnet was checked in this functional."}, "notes": ["Those differ slightly, which adds to the error of any difference between the runs, and can by itself fail a check.", "One atom of Mo took the place of one of Mn or Ge in an antiferromagnetic supercell of 64 atoms that repeats every 10.7 Å, and the atoms were relaxed in the fixed cell. Each of three unlike sites was calculated.", "The remaining notes are on the crystal's structure and ground state.", "A real form can lie above another if it is made at high pressure or temperature. DFT can also misrank two forms, as r²SCAN puts rutile above anatase, and hcp Co above bcc.", "A non-collinear magnetic order, of which none was calculated, may be lower.", "r²SCAN can give a metal moments that are too large, or that the real one lacks, and can choose the wrong order.", "r²SCAN's large moments on Mn made several metals' volumes over 5% too large in our tests."], "caution": "The crystal's structure or ground state is in some doubt; see the notes after the results.", "values": {"replaces": "Mn", "heat_of_solution_from_its_element_eV": 0.37, "chemical_potential_of_the_replaced_atom_for_that_heat_from_its_element_eV": -0.05, "heat_of_solution_at_saturation_eV": 0.42, "change_of_volume_Å3_per_solute_atom": 5.6}, "structure": {"cell": {"a": 3.809}, "sites": [["Mn", "3c", 0, 0.5, 0.5], ["Ge", "1a", 0, 0, 0]], "relaxed_in": "r²SCAN", "starting_structure": "a calculated one from the Materials Project"}, "ground_state": {"method": "r²SCAN", "program": "dft", "energy_above_hull_meV_per_atom": 21, "magnetic_order": "antiferromagnetic"}, "notes_on_the_results": {"notes": ["Its heat of solution on Mn is 0.37 eV, counted from bcc Mo (space group Im-3m). By these energies the host lies above a mixture of other phases, and so can't grow in equilibrium. The conditions that those would set stand in for its growth, with a chemical potential, counted from the element at 0 K, of −0.05 eV for Mn. The heat would be 0.69 eV on Mn and 0.91 eV on Ge. At saturation the heat on Mn is 0.42 eV, with chemical potentials, counted from the elements at 0 K, of −0.05 eV for Mo and −0.05 eV for Mn, in equilibrium with solid Mn₄Ge from our own calculations, solid Mn₅Ge₂ from the Materials Project and solid Mo₃Ge from the Materials Project. That heat depends on how stable solid Mn₄Ge really is, for which only a predicted structure was used. The higher the heat at saturation, the less dissolves. The host lies 21 meV per atom above its competing phases of other formulas, and is taken as level with them for the chemical potentials, which is a convention: setting them by the host and some of those phases could move a heat by many times that much.", "With the Mo on Mn, relaxing moves the nearest atoms: 4 Ge by 0.02 Å outwards on average; 8 Mn by 0.01 Å outwards. The Mo ends 0.05 Å off the site, and as nearest neighbours has 4 Ge at 2.66 to 2.75 Å and 8 Mn at 2.68 to 2.73 Å. By the cell's stress and the host's bulk modulus, each atom of Mo would swell the crystal by 5.6 Å³, or 40% of a mean atom's volume. The Mo itself has next to no moment. The cell has a net moment of 2.25 μB.", "On Mn the Mo would change the volume by +4.5 Å³, has a moment of 0.32 μB, and has 8 Mn at 2.64 to 2.73 Å and 4 Ge at 2.74 Å. On Ge it would change the volume by +5.1 Å³, has a moment of 0.81 μB, and has 12 Mn at 2.62 to 2.81 Å.", "No site between the atoms was calculated. Each cell was relaxed again after the Mo had been pushed 0.3 Å off its place, so that no symmetry could hold it. That gained no more than 0.02 eV. A lower form may still have been missed. Zero-point motion and the entropy of vibrations are left out.", "The remaining notes are on the crystal's structure and ground state.", "Another structure of this formula, one from our own calculations in space group I4/mmm, lies 15 meV per atom below the crystal.", "In its magnetic order, a distortion strains the crystal by up to 1.4% and shifts atoms by up to 0.07 Å, which is averaged out in the structure that is given."]}, "run_times": {"this_property": ["Choice of a supercell: 3 s on 16 vCPUs (AMD EPYC).", "r²SCAN single point, 10 runs (spin-polarised): from 14 s (8 atoms, 1,536 k-points) to 6.5 min (64 atoms, 192 k-points) on 16 vCPUs (AMD EPYC), summing to 21 min.", "r²SCAN relaxation in a fixed cell, 9 runs (64 atoms, 16 k-points, spin-polarised): from 73 s (5 steps) to 4.8 min (8 steps) on 16 vCPUs (AMD EPYC), summing to 25 min.", "r²SCAN single point, 2 runs (64 atoms, 16 k-points, spin-polarised): 3.4 to 3.6 min each on 16 vCPUs (AMD EPYC).", "Together these used 14 vCPU-hours.", "Its runs, timed or not, include those on the perfect crystal, but not any shared ones behind its elements' energies and its competing phases."]}}